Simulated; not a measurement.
{"material": "amorphous Si₀.₈Sr₀.₂O₁.₃₁N₀.₃₃ on GaN", "family": "amorphous insulators on GaN and silicon carbide", "design": {"channel": "GaN", "host": "Si", "guest": "Sr", "share": 0.2, "nitrogen": 0.2}, "what": "one cell of amorphous Si₀.₈Sr₀.₂O₁.₃₁N₀.₃₃", "formula": "Sr9N14O58Si35", "method": "Quenched from the melt with the learned potential PET-MAD, which also gave the vibrations, and relaxed with its cell in r²SCAN (our DFT code). The gap with vibrations is from one snapshot, so its difference from the gap at rest is noisy. A gap is at Γ. It passes over one filled level for every 20 anions, and up to as many empty ones that are spread over fewer than ten atoms. The optical permittivity is from r²SCAN in VASP.", "check_against_measurements": {"summary": "Barriers for holes were compared with 18 photoemission values from three groups, mostly of simple oxides on GaN. A change of insulator within one group's values was 0.63 eV off, against 1.03 eV for predicting no change, but among the metal oxides alone it was hardly better than predicting no change. Barriers for electrons failed the same check (1.6 eV off, no better than no change), and oxynitrides, the interface's own dipole and the other properties are unchecked.", "properties": {"barrier for holes": {"bar": "missed, with an error in a change of 0.63 eV, where 0.5 was allowed and predicting no change gives 1.03", "least_change_taken_as_resolved": "0.65 eV"}}, "failed": {"barrier for electrons": "an error in a change of 1.63 eV, against a bar of 0.50 and 1.60 for predicting no change"}}, "known_limit": "Against 12 measured cases on GaN and SiC, ten of this method's conduction edges were within about 0.8 eV, as often high as low. MgO's was about 3 eV too low, and that of an oxide of Al and Ti 1.5 eV too high. So a change in the barrier for electrons between insulators was no better than predicting none.", "caveats": ["By our own rule, a cell is partly crystallised if its cations' strongest Bragg peak is over half a perfect crystal's. Glassy ones have 0.15 to 0.4 of it, and some lie between.", "The hybrid's gaps of these glasses can miss those of real films by about 2 eV either way. Silica's is 9.9 eV against a measured 8.9 (Afanas'ev and Stesmans, 2000), and MgO's barriers on GaN are 2.3 eV for holes and 0.1 for electrons, against a measured 1.2 and 2.8 (Supardan and colleagues, 2019)."], "quench_ps": 13.8, "partly_crystallised": false, "density_g_cm3": 2.845, "optical_permittivity_zz": 2.574, "gap_ev": {"r2scan": 3.91, "hse06": 4.869, "dielectric_dependent_pbe0": 6.869, "dielectric_dependent_pbe0_with_vibrations": 6.944}, "cations": {"Si": {"anions_around": 4.0, "median_bond_angstrom": 1.651}, "Sr": {"anions_around": 6.333, "median_bond_angstrom": 2.636}}, "largest_force_left_ev_angstrom": 0.036, "structure_from_learned_potential": {"lattice_angstrom": [[11.924, 0.0, 0.0], [0.0, 11.924, 0.0], [0.0, 0.0, 11.924]], "sites_fractional": [["O", 0.5495, 0.8757, 0.8625], ["N", 0.1262, 0.6699, 0.8132], ["O", 0.5635, 0.2744, 0.6879], ["O", 0.2406, 0.4862, 0.1095], ["Si", 0.3173, 0.233, 0.3764], ["O", 0.5449, 0.9204, 0.4473], ["N", 0.3487, 0.6266, 0.8637], ["Si", 0.1095, 0.2798, 0.2722], ["Si", 0.1257, 0.0826, 0.8165], ["Si", 0.6593, 0.9019, 0.5262], ["O", 0.1314, 0.422, 0.5334], ["Si", 0.4809, 0.5719, 0.8419], ["Si", 0.0091, 0.3767, 0.4765], ["O", 0.5789, 0.2432, 0.1696], ["Si", 0.9719, 0.1189, 0.1388], ["O", 0.487, 0.473, 0.7469], ["Si", 0.4797, 0.1796, 0.7322], ["Sr", 0.9459, 0.8542, 0.5016], ["Si", 0.5873, 0.4091, 0.6732], ["Si", 0.1436, 0.5619, 0.5559], ["O", 0.5734, 0.6665, 0.8065], ["O", 0.9256, 0.3268, 0.5688], ["O", 0.8793, 0.4109, 0.9764], ["O", 0.203, 0.4456, 0.8198], ["Si", 0.082, 0.6885, 0.9469], ["Si", 0.9022, 0.5282, 0.0375], ["O", 0.3892, 0.3154, 0.4614], ["N", 0.9544, 0.4769, 0.3962], ["O", 0.5851, 0.5569, 0.1698], ["O", 0.5468, 0.0746, 0.7793], ["O", 0.2514, 0.5699, 0.6485], ["Si", 0.3092, 0.0149, 0.6362], ["O", 0.1917, 0.9906, 0.3086], ["Sr", 0.4126, 0.3862, 0.1449], ["Sr", 0.1217, 0.3548, 0.9939], ["N", 0.9785, 0.7892, 0.9566], ["Si", 0.1535, 0.694, 0.338], ["Si", 0.2307, 0.5747, 0.7888], ["N", 0.4497, 0.6524, 0.332], ["O", 0.8843, 0.519, 0.1745], ["O", 0.3437, 0.0592, 0.9244], ["N", 0.268, 0.9547, 0.5198], ["O", 0.0442, 0.0362, 0.4682], ["O", 0.4372, 0.8649, 0.26], ["O", 0.8965, 0.9926, 0.9317], ["Si", 0.6256, 0.7667, 0.8847], ["Sr", 0.2641, 0.3293, 0.6634], ["O", 0.3267, 0.8459, 0.9414], ["O", 0.6176, 0.7257, 0.0132], ["O", 0.8221, 0.6278, 0.9905], ["N", 0.1293, 0.9773, 0.9145], ["O", 0.2586, 0.733, 0.2603], ["Sr", 0.8215, 0.5679, 0.5302], ["Si", 0.1532, 0.5846, 0.1098], ["O", 0.8543, 0.7105, 0.3852], ["O", 0.5199, 0.5296, 0.9686], ["Sr", 0.8685, 0.3639, 0.767], ["N", 0.1007, 0.1627, 0.1918], ["O", 0.9991, 0.133, 0.798], ["O", 0.9961, 0.825, 0.6917], ["O", 0.762, 0.9842, 0.5047], ["Si", 0.3236, 0.7156, 0.983], ["Si", 0.9834, 0.4957, 0.2649], ["O", 0.1975, 0.0553, 0.7067], ["Si", 0.318, 0.1927, 0.9204], ["O", 0.6082, 0.9039, 0.6536], ["O", 0.0814, 0.7924, 0.3773], ["N", 0.6644, 0.818, 0.2784], ["N", 0.4133, 0.691, 0.0946], ["O", 0.7094, 0.4514, 0.6977], ["O", 0.5235, 0.4357, 0.3286], ["O", 0.5634, 0.4229, 0.5386], ["O", 0.3112, 0.2647, 0.029], ["O", 0.4032, 0.2442, 0.8259], ["Si", 0.1484, 0.022, 0.1865], ["Si", 0.5629, 0.9066, 0.3062], ["Si", 0.5568, 0.5704, 0.307], ["Si", 0.5442, 0.1691, 0.2752], ["N", 0.0242, 0.6103, 0.6051], ["O", 0.7554, 0.7958, 0.8617], ["Si", 0.0069, 0.928, 0.9838], ["Si", 0.524, 0.944, 0.7494], ["O", 0.9598, 0.1811, 0.0138], ["Si", 0.7246, 0.7341, 0.3701], ["O", 0.2411, 0.3134, 0.2947], ["Si", 0.1751, 0.0264, 0.4406], ["O", 0.0437, 0.2705, 0.3916], ["O", 0.672, 0.5993, 0.3721], ["O", 0.6913, 0.7692, 0.5072], ["Si", 0.521, 0.3501, 0.4335], ["Sr", 0.8728, 0.14, 0.4345], ["O", 0.5867, 0.2361, 0.3943], ["Si", 0.0168, 0.6971, 0.716], ["O", 0.4058, 0.1757, 0.2918], ["N", 0.1924, 0.7038, 0.0378], ["Sr", 0.3833, 0.7845, 0.4944], ["O", 0.7967, 0.1977, 0.872], ["O", 0.8662, 0.1539, 0.2122], ["O", 0.9059, 0.6476, 0.7923], ["O", 0.395, 0.928, 0.7035], ["Si", 0.3937, 0.7352, 0.2345], ["O", 0.3869, 0.136, 0.6394], ["O", 0.2502, 0.9823, 0.1058], ["O", 0.0494, 0.3846, 0.2058], ["Si", 0.2627, 0.9601, 0.9729], ["Si", 0.862, 0.7215, 0.899], ["Si", 0.5396, 0.6292, 0.0653], ["O", 0.1905, 0.199, 0.8617], ["O", 0.2008, 0.6145, 0.4413], ["O", 0.5809, 0.0397, 0.2688], ["Sr", 0.7578, 0.2716, 0.0757], ["O", 0.0901, 0.5989, 0.2408], ["N", 0.0216, 0.9816, 0.1204], ["N", 0.0402, 0.5662, 0.0184], ["O", 0.2328, 0.1587, 0.4481], ["Si", 0.9029, 0.1242, 0.8981]]}, "structure_after_r2scan": {"lattice_angstrom": [[11.964, -0.296, -0.081], [-0.296, 11.829, -0.311], [-0.081, -0.311, 11.957]], "sites_fractional": [["O", 0.5658, 0.8922, 0.865], ["N", 0.1204, 0.6613, 0.8196], ["O", 0.5523, 0.282, 0.6809], ["O", 0.2375, 0.4861, 0.109], ["Si", 0.3218, 0.2372, 0.374], ["O", 0.5571, 0.9529, 0.4527], ["N", 0.3416, 0.6246, 0.8676], ["Si", 0.1117, 0.281, 0.2736], ["Si", 0.1259, 0.0599, 0.8099], ["Si", 0.6641, 0.9177, 0.5328], ["O", 0.1261, 0.4294, 0.5309], ["Si", 0.4718, 0.5772, 0.8398], ["Si", 0.0032, 0.3789, 0.4737], ["O", 0.5765, 0.2461, 0.161], ["Si", 0.9768, 0.1122, 0.1304], ["O", 0.478, 0.4791, 0.7384], ["Si", 0.4736, 0.189, 0.7381], ["Sr", 0.9677, 0.8579, 0.5267], ["Si", 0.5835, 0.418, 0.6734], ["Si", 0.1432, 0.5707, 0.5562], ["O", 0.5593, 0.6789, 0.8048], ["O", 0.9204, 0.3288, 0.5648], ["O", 0.8733, 0.3934, 0.973], ["O", 0.1948, 0.4392, 0.8098], ["Si", 0.0785, 0.6796, 0.9533], ["Si", 0.8976, 0.515, 0.036], ["O", 0.3968, 0.3218, 0.4633], ["N", 0.9493, 0.4741, 0.3928], ["O", 0.5794, 0.5645, 0.165], ["O", 0.5437, 0.0924, 0.7893], ["O", 0.2483, 0.576, 0.6513], ["Si", 0.3126, 0.004, 0.6364], ["O", 0.1932, 0.9883, 0.3037], ["Sr", 0.409, 0.389, 0.1406], ["Sr", 0.1163, 0.3491, 0.9844], ["N", 0.9751, 0.7747, 0.9619], ["Si", 0.1547, 0.6976, 0.3422], ["Si", 0.2238, 0.5715, 0.7889], ["N", 0.4488, 0.6552, 0.3295], ["O", 0.8832, 0.5078, 0.1727], ["O", 0.3425, 0.0607, 0.9203], ["N", 0.2787, 0.9497, 0.5108], ["O", 0.0584, 0.0355, 0.4719], ["O", 0.443, 0.8701, 0.2719], ["O", 0.897, 0.9758, 0.9299], ["Si", 0.6254, 0.7755, 0.8869], ["Sr", 0.2574, 0.3267, 0.6503], ["O", 0.3275, 0.8461, 0.9448], ["O", 0.6141, 0.7381, 0.0146], ["O", 0.8179, 0.6093, 0.9861], ["N", 0.1296, 0.967, 0.9146], ["O", 0.2596, 0.7354, 0.2653], ["Sr", 0.8195, 0.5674, 0.5308], ["Si", 0.1518, 0.5824, 0.1124], ["O", 0.8428, 0.7299, 0.4206], ["O", 0.5165, 0.5372, 0.9621], ["Sr", 0.8538, 0.3478, 0.7621], ["N", 0.1031, 0.1602, 0.1931], ["O", 0.0004, 0.1038, 0.7881], ["O", 0.9974, 0.8261, 0.7197], ["O", 0.7815, 0.9813, 0.5147], ["Si", 0.3206, 0.7171, 0.9874], ["Si", 0.9823, 0.4886, 0.263], ["O", 0.1972, 0.0167, 0.706], ["Si", 0.3127, 0.1928, 0.9154], ["O", 0.6217, 0.931, 0.6613], ["O", 0.0769, 0.7914, 0.377], ["N", 0.6706, 0.8334, 0.292], ["N", 0.4121, 0.6963, 0.0969], ["O", 0.7051, 0.457, 0.7135], ["O", 0.5211, 0.4421, 0.3259], ["O", 0.5772, 0.4352, 0.5377], ["O", 0.2958, 0.2638, 0.027], ["O", 0.4048, 0.2555, 0.8357], ["Si", 0.15, 0.0214, 0.1844], ["Si", 0.5703, 0.9217, 0.3129], ["Si", 0.5546, 0.5771, 0.3022], ["Si", 0.5441, 0.1777, 0.2681], ["N", 0.0263, 0.6238, 0.6008], ["O", 0.7572, 0.7825, 0.8638], ["Si", 0.0066, 0.9165, 0.9813], ["Si", 0.5329, 0.9578, 0.7552], ["O", 0.9704, 0.1697, 0.0047], ["Si", 0.717, 0.7469, 0.3844], ["O", 0.2437, 0.3178, 0.301], ["Si", 0.1862, 0.0221, 0.4376], ["O", 0.0436, 0.2708, 0.3903], ["O", 0.6711, 0.6083, 0.3678], ["O", 0.6561, 0.7786, 0.5111], ["Si", 0.5263, 0.3614, 0.4305], ["Sr", 0.8864, 0.119, 0.4147], ["O", 0.5904, 0.2496, 0.3869], ["Si", 0.0153, 0.6954, 0.7242], ["O", 0.4063, 0.1821, 0.2849], ["N", 0.1909, 0.7019, 0.0433], ["Sr", 0.4103, 0.789, 0.4982], ["O", 0.8026, 0.1732, 0.8632], ["O", 0.8688, 0.1454, 0.1981], ["O", 0.9004, 0.635, 0.7866], ["O", 0.4068, 0.9269, 0.6994], ["Si", 0.3939, 0.7394, 0.2388], ["O", 0.3764, 0.1353, 0.6507], ["O", 0.2534, 0.9892, 0.1044], ["O", 0.0503, 0.379, 0.2061], ["Si", 0.2631, 0.9603, 0.972], ["Si", 0.8576, 0.7048, 0.8982], ["Si", 0.5364, 0.6377, 0.064], ["O", 0.1915, 0.1866, 0.8448], ["O", 0.2013, 0.6225, 0.444], ["O", 0.5846, 0.0499, 0.2637], ["Sr", 0.7545, 0.2454, 0.0643], ["O", 0.0894, 0.5956, 0.2426], ["N", 0.0238, 0.975, 0.1167], ["N", 0.0362, 0.5571, 0.021], ["O", 0.2432, 0.1592, 0.4474], ["Si", 0.9079, 0.1042, 0.8893]]}, "run_times": ["r²SCAN and HSE06 on the channel's crystal in our DFT code (4 atoms): 11 s on 16 vCPUs (Intel Xeon).", "melt, quench and vibrations of the glass with PET-MAD, 6 runs (116 atoms): 1,119 to 1,646 s each on 4 vCPUs (AMD EPYC, Intel Xeon).", "r²SCAN relaxation of the glass in our DFT code, 6 runs (116 atoms): 174 to 798 s each on 16 vCPUs (Intel Xeon).", "levels of the glass in our DFT code, once with HSE06 and twice with dielectric-dependent PBE0, 6 runs (116 atoms): 270 to 473 s each on 16 vCPUs (AMD EPYC, Intel Xeon).", "melt and quench of the insulator on the channel with PET-MAD, 10 runs (295 atoms): 557 to 1,597 s each on 16 vCPUs (AMD EPYC, Intel Xeon).", "r²SCAN relaxation of the stack in our DFT code, 10 runs (385 atoms): 408 to 1,336 s each on 16 vCPUs (Intel Xeon)."]}